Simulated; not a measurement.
{"formula": "Sr2ErRuO6", "space_group": "P2_1/c", "property": "Mössbauer parameters", "of": {"nucleus": "99Ru"}, "method": {"name": "r²SCAN", "program": "our DFT code", "known_error": "In our tests its isomer shifts missed 11 measured ones by 0.06 mm/s on average, of a range of 1.9."}, "notes": ["The parameters are for atoms at rest. Velocities are for the γ ray of 89.4 keV. The coupling is eQVzz, for the excited level's tabulated quadrupole moment Q of +231 mb (Stone, IAEA, INDC(NDS)-0833, 2021).", "The hyperfine field rests on the calculated magnetic order, leaves out its orbital and dipolar parts, which can be as large, and isn't given as a value. In our tests on two oxides, with parallel spins, it was 0.9 and 2.9 times the measured one.", "The isomer shift is against Ru metal, from the density at the nucleus by a straight line that is fitted to the measured shifts of 11 sites. Four of those are complex ions, which we calculated in salts of our own choice. We haven't compared this nucleus's calculated couplings with measured ones. Any hyperfine field from the 4f moments of Er is left out.", "The gradients are those of the magnetic state, whose order, uneven filling of the orbitals or slight distortion can give a site a gradient or an asymmetry that the structure's symmetry forbids.", "The gradient at Ru depends on how its open d shell is filled, which spin–orbit coupling, left out here, can change. In our tests on four salts of Fe with nearly degenerate d orbitals, the splittings were mostly 1.6 to 3 times too large.", "Where the asymmetry is near 1, the signs and Vzz's axis say little.", "The remaining notes are on the crystal's structure and ground state.", "Er is calculated as trivalent, with its 4f electrons held in the core, so their moment and levels are left out. Its PAW file is pslibrary's, regenerated with an added f projector that was set by agreement with VASP.", "r²SCAN can choose the wrong magnetic order, or give one to a crystal that really has none."], "caution": "The crystal's structure or ground state is in some doubt; see the notes after the results.", "structure": {"cell": {"a": 5.748, "b": 5.774, "c": 9.936, "beta": 125.05}, "sites": [["Sr", "4e", 0.2574, 0.0308, 0.7507], ["Er", "2a", 0, 0, 0], ["Ru", "2d", 0.5, 0, 0.5], ["O", "4e", 0.1966, 0.015, 0.2651], ["O", "4e", 0.268, 0.7031, 0.0357], ["O", "4e", 0.3362, 0.2306, 0.0369]], "relaxed_in": "r²SCAN", "starting_structure": "a measured one from the Crystallography Open Database"}, "values": {"sites": {"Ru": {"isomer_shift_mm_per_s": 0.08, "quadrupole_coupling_mm_per_s": 0.03, "Vzz_1e21_V_per_m2": 0.44, "asymmetry": 0.97, "Vzz_axis": "at 20° to its shortest bond (to O)", "contact_hyperfine_field_T": null}}}, "ground_state": {"method": "r²SCAN", "program": "our DFT code", "energy_above_hull_meV_per_atom": 0, "magnetic_order_without_4f_moments": "antiferromagnetic"}, "notes_on_the_results": {"notes": ["At Ru the calculation gives a contact hyperfine field of size 49.9 T.", "By Löwdin's projections, Ru's d orbitals hold 5.92 electrons, and dxy + dx²−y² − (dxz + dyz)/2 − dz² is 0.00, with z along the axis of Vzz. These counts move charge from anions to cations, so they compare only between sites with like neighbours, and to about 0.03 electron. A positive imbalance makes Vzz more positive, but uneven p orbitals, which aren't counted, often outweigh it.", "The remaining notes are on the crystal's structure and ground state.", "Without a U, the gap in r²SCAN of a compound with moments on an open d shell can be several times too narrow.", "The ground state leaves out spin–orbit coupling, which is strong on Ru, and can change or remove the moments, and with them the order and any gap."]}, "run_times": {"this_property": ["Our DFT code, r²SCAN single point with electric field gradients (20 atoms, 150 k-points, spin-polarised): 42 s on 16 vCPUs (AMD EPYC).", "Our DFT code, r²SCAN single point (20 atoms, 150 k-points, spin-polarised): 65 s on 16 vCPUs (AMD EPYC).", "Together these used 29 vCPU-minutes."]}}